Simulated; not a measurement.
{"subject": "A step of wet etching: the Sn–O bond of Sn(CH₃)(OH)₂–OSn(OH)₂CH₃, attacked in water by HCl, with 3 further water molecules", "context": "The cluster is a free molecule that stands for one site of a tin-oxo resist, with no lattice to hold it. A metal starts with at most four neighbours here, fewer than it has in many solids, and so may react far more easily than its film. Its levels include its uptake of water, which is taken to be fast, so they aren't like for like with a nonmetal's. It can take up only the case's own few waters, which it shares with any second metal, so it may still have too few. The etchant is met in hydrochloric acid and the SC-2 clean. Clusters and etchants are crossed systematically, so this needn't be a workable etch, and one step's rate isn't a film's etch rate.", "cluster_smiles": "[CH3][Sn]([OH])([OH])[O:2][Sn:1]([CH3])([OH])[OH]", "etchant_smiles": "[ClH:3]", "numbered_atoms": "1 is the centre, 2 leaves it, and 3 or an atom like it attacks. Protons on N, O, S and halogens are free to move, so the names are of the starting forms.", "total_charge": 0, "method": {"search": "A learned potential (OrbMol-v2), with a correction for the solvent that we fitted to DFT, searched at random for the complexes, intermediates and saddles, with protons passing directly or by way of the other molecules. It kept only paths on which the named etchant breaks the named bond, though a water may bind the centre too, and which leave the cluster's other bonds whole. So an attack by another of the molecules, on another bond or on a capping group may be faster. It also left out structures with a further bridge to a metal, which can be much lower. Most of that search ran on a quicker network that we taught to copy the potential, which then refined the lowest. A second search tried more of the waters on each metal, and other ways of sharing them and their protons, at the minima and saddles of the likelier paths, and a third did so again at those that then seemed to decide the barrier. DFT converged those that seemed clearly lower, and ωB97M-V chose among them. B3LYP-D4 binds each of a metal's ligands about 10 kJ/mol more weakly than ωB97M-V. That, and its liking for H₃O⁺, were then allowed for in choosing those forms, the paths and the side wells. All structures are closed shells, so no path by way of radicals, or of the solid's own electrons and holes, was searched.", "structures_and_vibrations": "B3LYP-D4 in PySCF, in a C-PCM continuum of water with SMD's radii (but at least 2 Å for metals), then converged the lowest candidates, followed each saddle downhill to both its ends by relaxations in short steps, and gave the vibrations, by differences of its forces. Its basis is def2-SVP on H to F, and def2-TZVP on heavier atoms without the main groups' f functions, with diffuse functions on N, chalcogens and halogens. Every structure, vibration and energy here is from DFT or beyond. ", "energies": "Final energies are single points by PySCF, in the def2-TZVPD basis with density fitting, in SMD's continuum of water at 25 °C, with SMD18's radii for Br and I and at least 2 Å for each metal. Elements past Kr have def2's scalar-relativistic core potentials, and there is no other relativity, no spin–orbit coupling and no counterpoise correction. The second continuum is C-PCM, with 1.2 times the van der Waals radii (1.32 Å for H, and at least 2.4 Å for metals) and no surface tensions. The values in a vacuum are on the same structures. There most ions with two or more negative charges don't bind their last electrons, which only the basis holds in. CCSD(T) is a composite estimate of its basis limit in a vacuum, with ωB97M-V's solvation energy added: Hartree–Fock in quadruple zeta, MP2's correlation extrapolated from triple and quadruple zeta (both by PySCF), and Psi4's DLPNO-CCSD(T) less its local MP2 in triple zeta, with its normal cut-offs, but for a tight one on pairs and looser ones on triples. The bases are jun-cc-pV(n+d)Z for H, B to F and Al to Cl, cc-pwCVnZ for the d block, and aug-cc-pwCVnZ less its highest diffuse shell for the heavier p block, with core potentials from Cu on. The d block's outer cores and the heavier p block's d shells are correlated, and other cores are frozen. On 14 small reactions of ours, the local approximation was 0.014 eV (0.6% of their mean size) from canonical CCSD(T) on average, and at most 0.04 eV (3%), and bound every complex a little too weakly.", "charges_and_bond_orders": "Charges, Wiberg's bond orders (both in intrinsic atomic orbitals) and frontier levels are ωB97M-V's in SMD. Atoms are numbered by their lines in that point's own structure, and angles are in degrees.", "free_energies": "A free energy adds to each method's energy the zero-point and thermal terms of a rigid rotor and harmonic oscillator, with Grimme's free-rotor entropy for soft modes, at 1 mol/L. Each state is the lowest arrangement that was found for it, with no symmetry number or entropy of conformers, so values are for one bond. Changes of conformer and of hydrogen bonds, the moves of protons away from an intermediate's centre or within the reactants' and products' complexes, and a metal's uptake of water are all taken to be fast.", "barriers_and_rates": "The barrier is the largest rise in free energy along the path, from the separate reactants, their complex, or any intermediate that is reached before that rise's top. B3LYP-D4, with estimated thermal terms, judges which minima off the path are so reached. But where such a minimum seemed deep enough to raise the barrier, and its way in lay within about 30 kJ/mol of that top, ωB97M-V at 25 °C settles it for all methods. Every method's barrier is along the path that is lowest by ωB97M-V, which needn't be its own lowest. Rates are Eyring's, with no tunnelling or recrossing. The continuum is that of pure water at 25 °C at every temperature, which is a rough stand-in for a hot or concentrated bath, and its own entropy is counted in the energy. Bringing molecules together costs a gas's entropy here, so a barrier from the separate reactants probably grows too fast with temperature, by roughly 15 kJ/mol in 100 K, and these rates give no reliable activation energy."}, "known_errors": "These calculations missed their check against measurements, in every method. On 31 measured rates of molecules in water, ωB97M-V's barriers are 13 kJ/mol (17%) off on average, which is over a hundredfold in rate. It orders 49 of 53 clearly different pairs of molecules' rates rightly, but its differences are about as far off as the measured ones are large. Against 19 etch rates of Si, Ge and their compounds, each taken as one site's barrier, it's 27 kJ/mol (30%) off, and orders only 16 of 21 clear pairs rightly, so it doesn't predict selectivities. Its 22 activation energies are 30 kJ/mol (51%) too low on average. No molecule tested an oxidation, fluoride's attack on Si, or any bond of Si or Ge but Si–O, and nothing tested HfO₂, ZrO₂, a low-k film or any III–V compound but AlN. For metals, ωB97M-V's barriers are 15 kJ/mol (29%) too low on average for eight exchanges on dissolved Al and Ga. Against nine etch rates of metals' oxides they are 44 (54%) too low, and order only 8 of 14 clear pairs rightly. In our own tests, three new searches in place of the one, with an earlier and less thorough way of following them up, moved 102 barriers by 4 kJ/mol (6%) on average, 13 of them by over 10, and by at most 26. Converging and vibrating the structures again in a triple-zeta basis on every atom moved 21 smaller cases' barriers by 1.2 kJ/mol (1.4%) on average, and by at most 4. The forces leave out the grid's response. Adding it, on a finer grid, moved 34 structures' free energies by 0.3 kJ/mol on average (0.4% of a typical barrier), and by at most 3.", "separate_reactants": {"about": "The zero of every level is the cluster alone at 1 mol/L, and the etchant together with its waters at 1 mol/L, each in the continuum. That leaves out the coming together of Cl⁻ and H₃O⁺ from a dilute bath, whose free energy is +22 kJ/mol by ωB97M-V at 1 mol/L, from three waters round each. Its metal has taken up no more water there, so the other levels include any that it then binds.", "cluster": {"centre": "Sn6", "centre's_charge": 1.85, "centre's_neighbours": [{"atoms": "Sn6–O5", "group": "O(Sn), which leaves", "length_ang": 2.002, "bond_order": 0.67, "charge": -1.05, "hydrogen_bonds_accepted": 0}, {"atoms": "Sn6–C7", "group": "CH₃", "length_ang": 2.119, "bond_order": 0.88, "charge": -0.85, "angle_from_the_leaving_atom": 118}, {"atoms": "Sn6–O8", "group": "OH", "length_ang": 2.014, "bond_order": 0.66, "charge": -0.97, "hydrogen_bonds_accepted": 0, "angle_from_the_leaving_atom": 102}, {"atoms": "Sn6–O9", "group": "OH", "length_ang": 2.014, "bond_order": 0.66, "charge": -0.97, "hydrogen_bonds_accepted": 0, "angle_from_the_leaving_atom": 102}], "highest_filled_eV": -10.614, "lowest_empty_eV": 0.125}, "etchant_with_its_waters": {"molecules": "Cl⁻ + H₃O⁺ + 2 H₂O", "highest_filled_eV": -9.665}}, "mechanism": "binding first: the metal takes a new group, beside its waters or in place of one, and the bond breaks afterwards", "lowest_path_found": [{"point": "the reactants' complex", "molecules": "Sn₂C₂H₁₇O₈⁺ + Cl⁻", "free_energy_at_25_C_kJ_per_mol": {"ωB97M-V": -49.4, "PBE0-D3(BJ)": -34.9, "r²SCAN-D4": -50.8, "LC-ωPBE-D3(BJ)": -45.3, "ωB97M-V in C-PCM": -67.3}, "energy_without_thermal_terms_by_ωB97M-V_kJ_per_mol": -111.9, "centre": "Sn6", "centre's_charge": 1.86, "centre's_neighbours": [{"atoms": "Sn6–O5", "group": "OH(Sn), which leaves", "length_ang": 2.247, "bond_order": 0.32, "charge": -0.86, "hydrogen_bonds_accepted": 0}, {"atoms": "Sn6–C7", "group": "CH₃", "length_ang": 2.127, "bond_order": 0.84, "charge": -0.87, "angle_from_the_leaving_atom": 91}, {"atoms": "Sn6–O8", "group": "OH", "length_ang": 2.043, "bond_order": 0.56, "charge": -0.87, "hydrogen_bonds_accepted": 1, "angle_from_the_leaving_atom": 81}, {"atoms": "Sn6–O9", "group": "OH", "length_ang": 2.064, "bond_order": 0.58, "charge": -0.98, "hydrogen_bonds_accepted": 0, "angle_from_the_leaving_atom": 169}, {"atoms": "Sn6–O13", "group": "OH", "length_ang": 2.038, "bond_order": 0.58, "charge": -0.88, "hydrogen_bonds_accepted": 1, "angle_from_the_leaving_atom": 81}], "imaginary_modes_counted_as_real_per_cm": ["18i"]}, {"point": "saddle 1", "what": "Between the two ends of its descents, Sn6–Cl10 forms.", "unstable_mode_per_cm": "43i", "that_mode_mostly_changes": ["Sn6–Cl10"], "free_energy_at_25_C_kJ_per_mol": {"ωB97M-V": -36.0, "PBE0-D3(BJ)": -22.9, "r²SCAN-D4": -33.9, "LC-ωPBE-D3(BJ)": -28.9, "ωB97M-V in C-PCM": -51.6}, "energy_without_thermal_terms_by_ωB97M-V_kJ_per_mol": -106.0, "centre": "Sn6", "centre's_charge": 1.82, "centre's_neighbours": [{"atoms": "Sn6–O5", "group": "OH(Sn), which leaves", "length_ang": 2.052, "bond_order": 0.55, "charge": -0.86, "hydrogen_bonds_accepted": 0}, {"atoms": "Sn6–C7", "group": "CH₃", "length_ang": 2.117, "bond_order": 0.88, "charge": -0.83, "angle_from_the_leaving_atom": 120}, {"atoms": "Sn6–O8", "group": "OH₂", "length_ang": 2.206, "bond_order": 0.35, "charge": -0.74, "hydrogen_bonds_accepted": 0, "angle_from_the_leaving_atom": 81}, {"atoms": "Sn6–O9", "group": "OH", "length_ang": 1.999, "bond_order": 0.66, "charge": -0.89, "hydrogen_bonds_accepted": 1, "angle_from_the_leaving_atom": 99}, {"atoms": "Sn6–Cl10", "group": "Cl", "length_ang": 3.243, "bond_order": 0.15, "charge": -0.79, "hydrogen_bonds_accepted": 2, "angle_from_the_leaving_atom": 141}, {"atoms": "Sn6–O13", "group": "OH₂", "length_ang": 2.28, "bond_order": 0.3, "charge": -0.73, "hydrogen_bonds_accepted": 0, "angle_from_the_leaving_atom": 85}]}, {"point": "intermediate 1", "what": "an intermediate with the bond whole, and a new group other than water on the metal", "molecules": "Sn₂C₂H₁₃O₆Cl + 2 H₂O", "free_energy_at_25_C_kJ_per_mol": {"ωB97M-V": -69.7, "PBE0-D3(BJ)": -59.2, "r²SCAN-D4": -68.9, "LC-ωPBE-D3(BJ)": -64.5, "ωB97M-V in C-PCM": -80.8}, "energy_without_thermal_terms_by_ωB97M-V_kJ_per_mol": -142.6, "centre": "Sn6", "centre's_charge": 1.73, "centre's_neighbours": [{"atoms": "Sn6–O5", "group": "OH(Sn), which leaves", "length_ang": 2.219, "bond_order": 0.34, "charge": -0.87, "hydrogen_bonds_accepted": 0}, {"atoms": "Sn6–C7", "group": "CH₃", "length_ang": 2.132, "bond_order": 0.84, "charge": -0.85, "angle_from_the_leaving_atom": 94}, {"atoms": "Sn6–O8", "group": "OH", "length_ang": 2.016, "bond_order": 0.64, "charge": -0.92, "hydrogen_bonds_accepted": 1, "angle_from_the_leaving_atom": 89}, {"atoms": "Sn6–O9", "group": "OH", "length_ang": 2.031, "bond_order": 0.6, "charge": -0.91, "hydrogen_bonds_accepted": 1, "angle_from_the_leaving_atom": 80}, {"atoms": "Sn6–Cl10", "group": "Cl", "length_ang": 2.519, "bond_order": 0.57, "charge": -0.58, "hydrogen_bonds_accepted": 0, "angle_from_the_leaving_atom": 168}]}, {"point": "saddle 2", "what": "Between the two ends of its descents, Sn6–O5 breaks.", "unstable_mode_per_cm": "24i", "that_mode_mostly_changes": ["O5–Sn6"], "free_energy_at_25_C_kJ_per_mol": {"ωB97M-V": -51.7, "PBE0-D3(BJ)": -39.3, "r²SCAN-D4": -49.7, "LC-ωPBE-D3(BJ)": -48.2, "ωB97M-V in C-PCM": -61.8}, "energy_without_thermal_terms_by_ωB97M-V_kJ_per_mol": -117.8, "centre": "Sn6", "centre's_charge": 1.72, "centre's_neighbours": [{"atoms": "Sn6–O5", "group": "OH(Sn), which leaves", "length_ang": 3.254, "bond_order": 0.04, "charge": -0.87, "hydrogen_bonds_accepted": 1}, {"atoms": "Sn6–C7", "group": "CH₃", "length_ang": 2.131, "bond_order": 0.83, "charge": -0.84, "angle_from_the_leaving_atom": 69}, {"atoms": "Sn6–O8", "group": "OH", "length_ang": 2.02, "bond_order": 0.61, "charge": -0.88, "hydrogen_bonds_accepted": 1, "angle_from_the_leaving_atom": 68}, {"atoms": "Sn6–O9", "group": "OH", "length_ang": 2.017, "bond_order": 0.64, "charge": -0.95, "hydrogen_bonds_accepted": 0, "angle_from_the_leaving_atom": 169}, {"atoms": "Sn6–Cl10", "group": "Cl", "length_ang": 2.507, "bond_order": 0.59, "charge": -0.57, "hydrogen_bonds_accepted": 0, "angle_from_the_leaving_atom": 92}, {"atoms": "Sn6–O13", "group": "OH₂", "length_ang": 2.284, "bond_order": 0.28, "charge": -0.74, "hydrogen_bonds_accepted": 0, "angle_from_the_leaving_atom": 92}]}, {"point": "the products' complex", "molecules": "SnCH₈O₄ + SnCH₇O₃Cl + H₂O", "free_energy_at_25_C_kJ_per_mol": {"ωB97M-V": -53.0, "PBE0-D3(BJ)": -44.9, "r²SCAN-D4": -52.8, "LC-ωPBE-D3(BJ)": -49.6, "ωB97M-V in C-PCM": -65.1}, "energy_without_thermal_terms_by_ωB97M-V_kJ_per_mol": -118.5, "centre": "Sn6", "centre's_charge": 1.74, "centre's_neighbours": [{"atoms": "Sn6–O5", "group": "OH(Sn), which leaves", "length_ang": 3.793, "bond_order": 0, "charge": -0.9, "hydrogen_bonds_accepted": 1}, {"atoms": "Sn6–C7", "group": "CH₃", "length_ang": 2.126, "bond_order": 0.86, "charge": -0.85}, {"atoms": "Sn6–O8", "group": "OH", "length_ang": 2.032, "bond_order": 0.6, "charge": -0.88, "hydrogen_bonds_accepted": 1}, {"atoms": "Sn6–O9", "group": "OH", "length_ang": 1.999, "bond_order": 0.66, "charge": -0.91, "hydrogen_bonds_accepted": 1}, {"atoms": "Sn6–Cl10", "group": "Cl", "length_ang": 2.511, "bond_order": 0.58, "charge": -0.58, "hydrogen_bonds_accepted": 0}, {"atoms": "Sn6–O13", "group": "OH₂", "length_ang": 2.278, "bond_order": 0.29, "charge": -0.75, "hydrogen_bonds_accepted": 0}]}], "barrier": {"at_25_C_kJ_per_mol": {"ωB97M-V": 17.9, "PBE0-D3(BJ)": 20.0, "r²SCAN-D4": 19.2, "LC-ωPBE-D3(BJ)": 16.3, "ωB97M-V in C-PCM": 19.0}, "range_over_the_methods_kJ_per_mol": 3.7, "that_range_as_percent_of_ωB97M-V's_barrier": 21, "by_ωB97M-V_it_runs": "from intermediate 1 to saddle 2", "its_parts_by_ωB97M-V_kJ_per_mol": {"energy_in_a_vacuum": 0.9, "the_continuum": 23.9, "zero_point_energy": -6.9, "thermal_enthalpy": 0.3, "minus_T_times_entropy": -0.3}, "the_same_rise_by_the_structures'_B3LYP-D4_kJ_per_mol": 22.7}, "rates": [{"celsius": 25, "barrier_by_ωB97M-V_kJ_per_mol": 17.9, "log10_of_the_rate_per_second_with_1_mol_per_L_of_etchant_with_its_parts_together": {"ωB97M-V": 9.7, "PBE0-D3(BJ)": 9.3, "r²SCAN-D4": 9.4, "LC-ωPBE-D3(BJ)": 9.9, "ωB97M-V in C-PCM": 9.5}}, {"celsius": 80, "barrier_by_ωB97M-V_kJ_per_mol": 17.7, "log10_of_the_rate_per_second_with_1_mol_per_L_of_etchant_with_its_parts_together": {"ωB97M-V": 10.3, "PBE0-D3(BJ)": 10.0, "r²SCAN-D4": 10.1, "LC-ωPBE-D3(BJ)": 10.3, "ωB97M-V in C-PCM": 10.1}}], "another_path": {"mechanism": "binding first: the metal takes a new group, beside its waters or in place of one, and the bond breaks afterwards", "points": ["the reactants' complex", {"point": "saddle 3", "what": "Between the two ends of its descents, Sn6–Cl10 forms.", "unstable_mode_per_cm": "50i", "that_mode_mostly_changes": ["Sn6–Cl10"], "free_energy_at_25_C_kJ_per_mol": {"ωB97M-V": -32.2, "PBE0-D3(BJ)": -23.7, "r²SCAN-D4": -29.0, "LC-ωPBE-D3(BJ)": -28.1, "ωB97M-V in C-PCM": -41.7}, "energy_without_thermal_terms_by_ωB97M-V_kJ_per_mol": -96.9, "centre": "Sn6", "centre's_charge": 1.83, "centre's_neighbours": [{"atoms": "Sn6–O5", "group": "O(Sn), which leaves", "length_ang": 1.992, "bond_order": 0.68, "charge": -1.04, "hydrogen_bonds_accepted": 0}, {"atoms": "Sn6–C7", "group": "CH₃", "length_ang": 2.122, "bond_order": 0.86, "charge": -0.85, "angle_from_the_leaving_atom": 115}, {"atoms": "Sn6–O8", "group": "OH", "length_ang": 2.031, "bond_order": 0.6, "charge": -0.89, "hydrogen_bonds_accepted": 1, "angle_from_the_leaving_atom": 96}, {"atoms": "Sn6–O9", "group": "OH", "length_ang": 2.016, "bond_order": 0.62, "charge": -0.9, "hydrogen_bonds_accepted": 1, "angle_from_the_leaving_atom": 99}, {"atoms": "Sn6–Cl10", "group": "Cl", "length_ang": 3.384, "bond_order": 0.11, "charge": -0.78, "hydrogen_bonds_accepted": 3, "angle_from_the_leaving_atom": 145}], "other_imaginary_modes_counted_as_real_per_cm": ["49i"]}, {"point": "intermediate 2", "what": "an intermediate with the bond whole, and a new group other than water on the metal", "molecules": "Sn₂C₂H₁₃O₆Cl + 2 H₂O", "free_energy_at_25_C_kJ_per_mol": {"ωB97M-V": -59.5, "PBE0-D3(BJ)": -48.7, "r²SCAN-D4": -57.3, "LC-ωPBE-D3(BJ)": -53.7, "ωB97M-V in C-PCM": -72.9}, "energy_without_thermal_terms_by_ωB97M-V_kJ_per_mol": -127.5, "centre": "Sn6", "centre's_charge": 1.71, "centre's_neighbours": [{"atoms": "Sn6–O5", "group": "O(Sn), which leaves", "length_ang": 1.996, "bond_order": 0.66, "charge": -1.0, "hydrogen_bonds_accepted": 1}, {"atoms": "Sn6–O4", "group": "OH₂", "length_ang": 2.324, "bond_order": 0.27, "charge": -0.76, "hydrogen_bonds_accepted": 0, "angle_from_the_leaving_atom": 87}, {"atoms": "Sn6–C7", "group": "CH₃", "length_ang": 2.128, "bond_order": 0.85, "charge": -0.84, "angle_from_the_leaving_atom": 125}, {"atoms": "Sn6–O9", "group": "OH", "length_ang": 2.032, "bond_order": 0.6, "charge": -0.89, "hydrogen_bonds_accepted": 1, "angle_from_the_leaving_atom": 105}, {"atoms": "Sn6–Cl10", "group": "Cl", "length_ang": 2.501, "bond_order": 0.59, "charge": -0.57, "hydrogen_bonds_accepted": 0, "angle_from_the_leaving_atom": 94}]}, {"point": "saddle 4", "what": "Between the two ends of its descents, H24 moves from O13 to O5 and H30 moves from O3 to O13.", "unstable_mode_per_cm": "1036i", "that_mode_mostly_changes": ["O13–H24", "O5–H24", "O13–H30", "O3–H30"], "free_energy_at_25_C_kJ_per_mol": {"ωB97M-V": -36.0, "PBE0-D3(BJ)": -32.5, "r²SCAN-D4": -52.0, "LC-ωPBE-D3(BJ)": -37.2, "ωB97M-V in C-PCM": -57.6}, "energy_without_thermal_terms_by_ωB97M-V_kJ_per_mol": -85.8, "centre": "Sn6", "centre's_charge": 1.75, "centre's_neighbours": [{"atoms": "Sn6–O5", "group": "OH(Sn), which leaves", "length_ang": 2.104, "bond_order": 0.46, "charge": -0.93, "hydrogen_bonds_accepted": 0}, {"atoms": "Sn6–C7", "group": "CH₃", "length_ang": 2.132, "bond_order": 0.84, "charge": -0.85, "angle_from_the_leaving_atom": 97}, {"atoms": "Sn6–O8", "group": "OH", "length_ang": 2.036, "bond_order": 0.58, "charge": -0.88, "hydrogen_bonds_accepted": 1, "angle_from_the_leaving_atom": 86}, {"atoms": "Sn6–O9", "group": "OH", "length_ang": 2.038, "bond_order": 0.58, "charge": -0.88, "hydrogen_bonds_accepted": 1, "angle_from_the_leaving_atom": 87}, {"atoms": "Sn6–Cl10", "group": "Cl", "length_ang": 2.575, "bond_order": 0.52, "charge": -0.61, "hydrogen_bonds_accepted": 0, "angle_from_the_leaving_atom": 167}], "other_changing_bonds": [{"atoms": "O3–H30", "length_ang": 1.126, "bond_order": 0.51}, {"atoms": "O5–H24", "length_ang": 1.171, "bond_order": 0.47}, {"atoms": "O13–H24", "length_ang": 1.262, "bond_order": 0.38}, {"atoms": "O13–H30", "length_ang": 1.318, "bond_order": 0.34}]}, "intermediate 1", "saddle 2", "the products' complex"], "barrier_at_25_C_kJ_per_mol": {"ωB97M-V": 23.6, "PBE0-D3(BJ)": 20.0, "r²SCAN-D4": 21.9, "LC-ωPBE-D3(BJ)": 17.2, "ωB97M-V in C-PCM": 25.6}}, "net_reaction": {"about": "That bond's reaction with the neutral reagent, between separate molecules in the continuum with no explicit water, each at 1 mol/L but for water, which is pure. Against eight measured equilibria, ωB97M-V's net reactions are 28 kJ/mol (109%) too favourable for the four in which HF replaces a borate's OH, and 6 (47%) off on average for the rest.", "smiles": "Cl + [CH3][Sn]([OH])([OH])[O][Sn]([CH3])([OH])[OH] >> [CH3][Sn]([OH])([OH])[Cl] + [CH3][Sn]([OH])([OH])[OH]", "free_energy_at_25_C_kJ_per_mol": {"ωB97M-V": -75.0, "PBE0-D3(BJ)": -80.1, "r²SCAN-D4": -73.5, "LC-ωPBE-D3(BJ)": -75.0, "CCSD(T)": -68.9, "ωB97M-V in C-PCM": -67.1}, "energy_without_thermal_terms_by_ωB97M-V_kJ_per_mol": -53.9}, "starts_in_the_search": 11351, "doubts": ["Some of these results are doubtful; see the notes after them."], "series": ["Sn(OH)–OSn(OH)₂CH₃, with OH or CH₃ on the centre, in which what changes is the number of CH₃ groups on the centre", "Sn(CH₃)(OH)₂–OSn(OH)₂CH₃ with each etchant"], "structures_ang": {"the separate cluster": ["C 0.478 3.279 -1.339", "Sn 0.606 1.478 -0.224", "O 2.333 0.437 -0.178", "O 0.247 1.536 1.766", "O -0.559 -0.029 -0.794", "Sn -0.592 -1.748 0.231", "C -1.932 -3.265 -0.394", "O 1.352 -2.274 0.199", "O -0.909 -1.100 2.112", "H 0.717 3.039 -2.384", "H 1.204 3.986 -0.918", "H -0.548 3.657 -1.242", "H 3.039 0.895 0.306", "H -0.329 2.275 2.018", "H -1.854 -4.095 0.322", "H -2.945 -2.843 -0.394", "H -1.639 -3.589 -1.401", "H 1.882 -1.450 0.131", "H -0.551 -0.188 2.183"], "the reactants' complex": ["C -2.540 -2.438 -1.310", "Sn -1.087 -1.399 -0.148", "O 0.555 -2.897 -0.596", "O -0.367 -0.400 -2.074", "O 0.444 -0.219 0.625", "Sn 1.106 1.926 0.526", "C 2.624 1.577 1.975", "O -0.849 2.227 1.035", "O 1.423 3.939 0.195", "Cl 2.705 -2.276 1.385", "O -1.373 -2.222 1.693", "O -2.350 0.365 0.251", "O 1.273 1.468 -1.453", "H -2.018 -3.004 -2.092", "H -3.088 -3.116 -0.642", "H -3.219 -1.700 -1.755", "H 1.352 -2.791 0.011", "H -1.084 -0.078 -2.643", "H 3.120 0.626 1.744", "H 2.141 1.524 2.960", "H 3.329 2.418 1.934", "H -1.117 3.149 0.897", "H 0.799 4.312 -0.448", "H 1.188 -0.790 0.940", "H 0.898 -2.838 -1.505", "H -0.777 -1.839 2.356", "H -2.901 0.636 -0.503", "H -1.807 1.192 0.552", "H 0.264 0.383 -1.911", "H 1.358 2.266 -1.999"], "saddle 1": ["C 2.420 -0.488 -2.539", "Sn 1.119 0.972 -1.707", "O 1.368 1.812 0.114", "O -0.830 1.175 -2.267", "O 0.114 -0.813 -0.525", "Sn -1.287 -0.671 0.968", "C -2.421 -2.372 1.520", "O -2.513 0.046 -0.719", "O -0.846 1.165 1.622", "Cl -3.955 0.983 1.782", "O 2.583 0.049 1.752", "O 1.757 2.632 -2.735", "O 0.409 -1.273 2.368", "H 1.811 -1.206 -3.105", "H 3.132 0.026 -3.198", "H 2.942 -0.996 -1.718", "H 0.535 1.744 0.640", "H -0.989 2.035 -2.687", "H -1.807 -3.254 1.294", "H -3.345 -2.361 0.931", "H -2.628 -2.298 2.595", "H -1.943 0.596 -1.368", "H -1.702 1.617 1.767", "H 2.981 0.527 2.496", "H 1.278 -0.786 2.179", "H 2.219 0.753 1.146", "H -3.202 0.616 -0.308", "H 0.805 -1.455 -0.293", "H 0.616 -2.222 2.367", "H 1.377 3.448 -2.374"], "intermediate 1": ["C -1.490 -2.753 -1.669", "Sn -0.532 -0.962 -1.055", "O 1.456 -0.698 -0.998", "O -0.203 -0.257 -3.213", "O -0.533 -1.128 1.071", "Sn 0.500 0.230 2.491", "C -0.593 -0.484 4.176", "O -0.059 1.787 1.338", "O 2.105 -0.713 1.676", "Cl 2.061 1.769 3.733", "O 1.775 2.039 -0.767", "O -1.545 0.765 -0.768", "O 0.485 2.287 -3.144", "H -1.974 -3.201 -0.791", "H -2.229 -2.498 -2.440", "H -0.720 -3.422 -2.074", "H 1.789 -0.818 -0.074", "H -0.978 -0.376 -3.786", "H 0.102 -1.059 4.802", "H -1.417 -1.115 3.821", "H -0.970 0.390 4.724", "H -0.701 1.493 0.647", "H 2.927 -0.259 1.920", "H -1.378 -1.450 1.424", "H 1.180 2.110 0.016", "H 1.792 1.063 -0.918", "H 0.918 2.323 -2.248", "H -1.522 1.337 -1.552", "H 0.034 0.724 -3.256", "H -0.282 2.876 -3.085"], "saddle 2": ["C -2.084 -2.865 -1.739", "Sn -0.491 -1.616 -1.094", "O 1.150 -2.833 -1.296", "O 0.254 -0.167 -2.324", "O -0.141 -1.194 0.857", "Sn 0.998 1.850 0.998", "C 2.570 0.483 0.551", "O -1.021 1.783 1.007", "O 1.397 3.825 0.897", "Cl 1.117 1.786 3.501", "O -1.772 -0.255 2.784", "O -2.018 0.082 -0.698", "O 0.697 2.141 -1.247", "H -1.662 -3.819 -2.081", "H -2.762 -3.020 -0.890", "H -2.609 -2.355 -2.558", "H 1.961 -2.385 -1.010", "H 1.070 -0.477 -2.751", "H 3.492 1.077 0.482", "H 2.345 -0.006 -0.404", "H 2.634 -0.247 1.366", "H -1.341 1.272 1.785", "H 1.492 4.204 1.785", "H 0.618 -1.706 1.178", "H -1.185 -0.697 2.116", "H -1.229 -0.187 3.584", "H -2.317 0.525 -1.508", "H -1.639 0.804 -0.097", "H -0.026 2.743 -1.485", "H 0.502 1.255 -1.707"], "the products' complex": ["C -2.258 -3.383 -1.330", "Sn -0.746 -2.052 -0.653", "O 0.984 -3.126 -0.677", "O 0.005 -0.614 -1.897", "O -0.530 -1.607 1.316", "Sn 0.463 2.052 1.212", "C 1.518 3.893 1.087", "O -1.489 1.820 0.697", "O 1.378 0.286 1.414", "Cl -0.208 2.177 3.628", "O 2.980 -1.082 -0.286", "O -2.389 -0.371 -0.444", "O 0.749 1.692 -1.019", "H -1.790 -4.347 -1.567", "H -3.000 -3.497 -0.528", "H -2.726 -2.947 -2.223", "H 1.744 -2.523 -0.529", "H 0.809 -0.955 -2.323", "H 2.377 3.828 1.768", "H 0.833 4.688 1.409", "H 1.845 4.045 0.051", "H -2.060 1.979 1.467", "H 0.690 -0.431 1.465", "H -1.327 -1.194 1.684", "H 2.443 -0.513 0.326", "H 3.762 -1.332 0.229", "H -2.787 -0.119 -1.292", "H -2.036 0.481 -0.037", "H 0.341 2.363 -1.590", "H 0.425 0.786 -1.356"], "saddle 3": ["C 2.772 -0.204 -2.780", "Sn 1.289 0.144 -1.309", "O 1.222 1.714 -0.055", "O -0.065 1.349 -2.641", "O -0.181 -1.134 -0.956", "Sn -1.170 -1.338 0.761", "C -2.588 -2.916 0.801", "O 0.482 -1.581 1.917", "O -1.907 0.532 0.906", "Cl -1.470 -0.174 3.924", "O 2.428 -0.813 0.398", "O -2.052 2.175 -1.192", "O 0.913 1.757 2.714", "H 3.267 -1.154 -2.543", "H 2.274 -0.246 -3.757", "H 3.485 0.631 -2.740", "H 0.950 1.652 1.737", "H -0.397 0.870 -3.418", "H -2.053 -3.854 0.601", "H -3.335 -2.711 0.023", "H -3.049 -2.928 1.797", "H 0.278 -1.218 2.803", "H -2.012 0.743 1.855", "H 0.685 2.442 -0.407", "H -0.876 1.689 -2.128", "H 3.075 -0.224 0.822", "H -1.909 3.088 -0.899", "H -2.005 1.619 -0.365", "H 0.182 1.183 3.017", "H 1.766 -1.092 1.117"], "intermediate 2": ["C -2.762 2.140 -1.496", "Sn -1.364 0.629 -0.966", "O 0.314 2.042 -2.085", "O 1.242 -1.620 -0.438", "O -0.160 0.778 0.620", "Sn 1.782 0.326 0.713", "C 2.673 -0.907 2.201", "O -0.775 -2.669 1.014", "O 2.512 0.811 -1.121", "Cl 2.425 2.563 1.629", "O -2.433 -0.893 -0.080", "O -0.505 -0.687 -2.257", "O -0.995 -0.476 2.934", "H -3.752 1.835 -1.133", "H -2.754 2.235 -2.590", "H -2.439 3.077 -1.024", "H 0.298 2.954 -1.754", "H 0.712 -1.385 -1.249", "H 2.680 -0.352 3.147", "H 2.075 -1.824 2.275", "H 3.696 -1.131 1.869", "H -1.470 -2.100 0.571", "H -0.948 -1.386 2.589", "H -0.789 0.059 2.130", "H -1.062 -3.587 0.895", "H -3.168 -1.198 -0.636", "H -0.073 -0.233 -2.998", "H 0.590 -2.129 0.119", "H 3.242 1.446 -1.046", "H 1.208 1.681 -1.832"], "saddle 4": ["C -2.813 0.186 -2.335", "Sn -0.945 0.341 -1.317", "O -1.133 2.486 -0.832", "O 0.329 0.732 -2.868", "O 0.621 0.355 0.013", "Sn 1.443 -0.952 1.443", "C 3.155 0.220 1.932", "O -0.350 -0.817 2.396", "O 1.448 -2.362 -0.030", "Cl 2.000 -2.868 3.070", "O -2.128 -0.097 0.652", "O -0.581 -1.884 -1.506", "O 0.872 2.711 0.510", "H -3.494 0.948 -1.933", "H -3.223 -0.820 -2.172", "H -2.632 0.358 -3.404", "H -1.934 2.698 -0.326", "H 1.586 3.106 -0.011", "H 3.065 0.519 2.985", "H 4.042 -0.410 1.787", "H 3.178 1.097 1.274", "H -0.465 -1.514 3.061", "H 0.207 -2.192 -0.937", "H 0.851 1.470 0.285", "H -1.522 -0.435 1.386", "H -2.836 -0.753 0.546", "H -1.344 -2.426 -1.250", "H 1.243 0.810 -2.553", "H 1.596 -3.251 0.333", "H -0.237 2.745 -0.201"]}, "notes_on_the_results": {"doubts": ["For saddle 2: the surface is so flat that the vibrations don't confirm it as a saddle."]}, "run_times": ["search by a learned potential (OrbMol-v2) plus a model of solvation (30 atoms): 887 s on 32 vCPUs (AMD EPYC).", "convergence of saddles, with the descents to their ends, by B3LYP-D4 in C-PCM water, in PySCF, 7 runs (30 atoms): 759 to 1,640 s each on 16 vCPUs (AMD EPYC, Intel Xeon).", "relaxation of the lowest candidates by B3LYP-D4 in C-PCM water, in PySCF, 6 runs (30 atoms): 411 to 808 s each on 16 vCPUs (AMD EPYC).", "search by a learned potential (OrbMol-v2) plus a model of solvation, 7 runs (11 to 30 atoms): 76 to 2,034 s each on 16 vCPUs (AMD EPYC, Intel Xeon).", "vibrations by B3LYP-D4 in C-PCM water, in PySCF, 11 runs (30 atoms): 898 to 1,184 s each on 32 vCPUs (AMD EPYC, Intel Xeon).", "def2-TZVPD single points in PySCF, in four functionals in SMD water, and in ωB97M-V also in C-PCM and a vacuum, 12 runs (30 atoms): 736 to 1,200 s each on 8 vCPUs (AMD EPYC, Intel Xeon).", "relaxation of the lowest candidates by B3LYP-D4 in C-PCM water, in PySCF (19 atoms): 281 s on 8 vCPUs (AMD EPYC).", "vibrations by B3LYP-D4 in C-PCM water, in PySCF (19 atoms): 412 s on 16 vCPUs (Intel Xeon).", "relaxation of the lowest candidates by B3LYP-D4 in C-PCM water, in PySCF, 4 runs (2 to 11 atoms): 16 to 324 s each on 4 vCPUs (AMD EPYC).", "vibrations by B3LYP-D4 in C-PCM water, in PySCF, 4 runs (2 to 11 atoms): 7 to 174 s each on 4 vCPUs (AMD EPYC, Intel Xeon).", "search by a learned potential (OrbMol-v2) plus a model of solvation, 2 runs (2 to 10 atoms): 9 to 287 s each on 4 vCPUs (AMD EPYC).", "def2-TZVPD single points in PySCF, in four functionals in SMD water, and in ωB97M-V also in C-PCM and a vacuum, 5 runs (2 to 19 atoms): 9 to 623 s each on 4 vCPUs (AMD EPYC, Intel Xeon)."]}